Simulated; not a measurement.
{"property": "cleavage", "host": "ZrSi2", "host_structure": "C49", "plane": "(1 0 1)", "series": ["The cleavage of C49 ZrSi2", "The cleavage of C49 crystals on (1 0 1)"], "definition": "The work of separation is the energy to part the crystal at a cut, per unit area, and so is the sum of the two new faces' energies. The rigid one moves the two sides apart with no atom relaxed, and the traction is its slope with the opening. The cut is the one with the lowest relaxed work that was found in the plane's own cell, and the lowest work also counts any wider cell that was searched. Griffith's toughness is the stress intensity at which a sharp mode-I crack on this plane releases the lowest work, by anisotropic elasticity in plane strain. It is given as a range over the directions of the crack's front. It leaves out lattice trapping and plastic flow, so a ductile metal's real toughness is far higher. The z axis is the plane's normal, so a slab's upper face is (1 0 1).", "method": "r²SCAN in VASP 6.6.1 (a patched build), on 60 atoms that are 13.0 Å thick, in a cell of 5.20 × 14.87 Å, with about 12.5 Å of vacuum once they're apart. The learned potential PET-MAD ranked 20 cuts of the plane's own cell, and searched the lowest for other forms, in 158 relaxations from shakes and bursts of heat. No wider cell was searched. r²SCAN then relaxed the starts that are listed, and every value and structure here is DFT's. No atom was added or removed, and a reconstruction of a longer period would be missed. Proposed forms in which a layer peels off were left out, since in a metastable crystal they begin another phase. So were clean faces on which the search's heat or hard shakes had put an atom on another element's site, or sunk one metal below another, which takes diffusion. The slab's middle, with 18 of its atoms, was held as in the crystal. The rest was relaxed on 8 k-points, and the energy is on 20 k-points, with Methfessel–Paxton smearing of 0.2 eV and, where its faces differ, a dipole correction. A relaxation had that only if the slab has a gap and its two vacuum levels differ by over 1 eV. The closed cell has the same points in the plane, and its cut was opened by lengthening its third vector, with fewer points along that as it opens, which can move the curve's tail by up to 3% of the work. All values are from plane waves to 600 eV and the PAW datasets Zr_sv_GW and Si. Stresses were corrected for the basis's Pulay stress. Moments, parallel on each face, were tried on any d elements among the atoms that lose bonds. A magnetic state is given if it's over 4 meV lower, so where moments are just setting in, a traction can be too high by a few per cent of the peak. PBEsol, RPBE and r²SCAN+rVV10 repeated the key energies, and the traction at r²SCAN's peak, as single points on its structures, strained to their own lattices, but for r²SCAN+rVV10, which is on r²SCAN's. The other functionals had the starting moments of r²SCAN's magnetic states, and tried no others. Bader's charges are from critic2. Neighbours are listed out to 3.17 Å, or to 1.22 times the nearest one's distance if that is more, and gaps are those on the k-mesh. There is no spin–orbit coupling, zero-point motion or temperature.", "known_errors": "The main method missed its check against published measurements, most of them taken from abstracts or at second hand: Griffith's toughness was off by 64% (1.3 MPa√m) at the median of 12 measured planes of metallic crystals, and too low in 9, as plastic flow adds to the real one, and the order was right in 60% of the pairs whose measurements differ by over 30%. The plane of lowest toughness was one that is seen to cleave most readily in 36 of 47 crystals. In a sample of planes, a finer k-mesh or a thicker slab moved the work by under 1%, but by 3% where a face reconstructs deeply. Single points in a second code, our DFT code, on the same structures gave most works within 2%, and all within about 4%. With dispersion a slab still attracts its images: twice the vacuum raised such functionals' works by up to 0.013 J/m², which is 3% of a layered crystal's. A harder search of the wider cells was then added wherever a wider form competes, except in metallic elements, but such a plane may have a still lower one. The traction is that of the cut of the lowest rigid work, and on the learned potential another cut's peak is over 10% lower in 4% of planes.", "doubts": ["Some of these results are doubtful; see the notes after them."], "rigid_work_of_separation_J_per_m2": {"r2SCAN": 3.91, "PBEsol": 4.24, "RPBE": 3.4, "r2SCAN+rVV10": 4.35}, "relaxed_work_of_separation_J_per_m2": {"r2SCAN": 3.3, "PBEsol": 3.68, "RPBE": 2.86, "r2SCAN+rVV10": 3.74}, "agreement_on_the_lowest_work": "The methods span 0.88 J/m², or 26% of their mean size.", "peak_traction_GPa": {"r2SCAN": 25.5, "PBEsol": 27.2, "RPBE": 23.4, "r2SCAN+rVV10": 26.4}, "agreement_on_the_traction": "The methods span 3.8 GPa, or 15% of their mean size.", "opening_at_the_peak_r2SCAN_ang": 0.56, "Griffith_toughness_r2SCAN_MPa_sqrt_m": [0.94, 0.95], "stiffness_along_the_normal_r2SCAN_GPa": 304, "cut": {"bonds_broken_in_the_cell": "2 Si–Si of 2.39 Å, 6 Si–Si of 2.60 Å, 8 Zr–Si of 2.72 Å, 8 Zr–Si of 2.82 Å, 4 Zr–Si of 2.98 Å", "outermost_atoms": "1 Si on the upper face and 2 Zr + 3 Si on the lower", "shape": "it shares one atomic plane's atoms between the sides", "bonds_broken_per_nm2": 36.2, "rigid_work_per_broken_bond_r2SCAN_eV": 0.67}, "perfect_crystal_r2SCAN": {"space_group": "Cmcm (63)", "conventional_cell_to_which_the_indices_refer": {"a_ang": 3.686, "b_ang": 14.869, "c_ang": 3.666}, "atoms": [{"element": "Zr", "neighbours_ang": "4 Si at 2.723, 4 Si at 2.822, 2 Si at 2.981", "bader_charge_e": 1.4}, {"element": "Si", "neighbours_ang": "4 Si at 2.600, 4 Zr at 2.822", "bader_charge_e": -0.55}, {"element": "Si", "neighbours_ang": "2 Si at 2.390, 4 Zr at 2.723, 2 Zr at 2.981", "bader_charge_e": -0.85}]}, "rigid_opening_r2SCAN": {"columns": ["opening_ang", "energy_J_per_m2", "traction_GPa"], "rows": ["0 | 0.0 | -0.01", "0.15 | 0.114 | 14.0", "0.3 | 0.388 | 21.7", "0.45 | 0.759 | 25.0", "0.56 | 1.038 | 25.5", "0.6 | 1.14 | 25.5", "0.8 | 1.633 | 23.4", "1.05 | 2.164 | 18.9", "1.4 | 2.719 | 13.2", "1.9 | 3.229 | 7.78", "2.6 | 3.608 | 3.54", "3.6 | 3.818 | 1.07", "apart | 3.91 | –"]}, "starts_on_the_coarser_mesh_r2SCAN": [{"start": "the rigid cut", "work_J_per_m2": 3.3, "ended": "as the one given"}, {"start": "the rigid cut", "cut": {"bonds_broken_in_the_cell": "2 Si–Si of 2.39 Å, 6 Si–Si of 2.60 Å, 8 Zr–Si of 2.72 Å, 8 Zr–Si of 2.82 Å, 4 Zr–Si of 2.98 Å", "outermost_atoms": "1 Zr + 2 Si on both faces", "shape": "it shares one atomic plane's atoms between the sides"}, "work_J_per_m2": 3.34}, {"start": "a shake of the best", "work_J_per_m2": 3.3}], "relaxed_slab_r2SCAN": {"work_function_eV": {"upper_face": 4.12, "lower_face": 3.94}, "outermost_atoms_of_the_upper_face": [{"element": "Si", "depth_ang": 0.0, "moved_outwards_ang": -0.94, "moved_sideways_ang": 1.61, "neighbours_ang": "1 Si at 2.339, 2 Si at 2.443, 1 Zr at 2.903, 1 Zr at 2.929, 1 Zr at 3.047, 1 Zr at 3.157", "bader_charge_e": -0.48}, {"element": "Si", "depth_ang": 0.07, "moved_outwards_ang": 0.3, "moved_sideways_ang": 0.29, "neighbours_ang": "1 Si at 2.339, 1 Si at 2.375, 1 Zr at 2.829, 1 Zr at 2.865, 1 Zr at 2.892, 1 Zr at 3.018", "bader_charge_e": -0.74}, {"element": "Si", "depth_ang": 0.26, "moved_outwards_ang": 0.1, "moved_sideways_ang": 0.12, "neighbours_ang": "1 Si at 2.340, 2 Zr at 2.780, 1 Zr at 2.833, 1 Zr at 2.897", "bader_charge_e": -0.88}, {"element": "Zr", "depth_ang": 0.48, "moved_outwards_ang": -0.12, "moved_sideways_ang": 0.04, "neighbours_ang": "1 Si at 2.629, 2 Si at 2.780, 1 Si at 2.793, 1 Si at 2.808, 1 Si at 2.926, 1 Si at 3.047", "bader_charge_e": 1.43}, {"element": "Zr", "depth_ang": 0.5, "moved_outwards_ang": -0.14, "moved_sideways_ang": 0.02, "neighbours_ang": "1 Si at 2.618, 2 Si at 2.807, 1 Si at 2.829, 2 Si at 2.896, 1 Si at 2.903, 1 Si at 2.929", "bader_charge_e": 1.43}], "outermost_atoms_of_the_lower_face": [{"element": "Si", "depth_ang": 0.0, "moved_outwards_ang": 0.18, "moved_sideways_ang": 0.08, "neighbours_ang": "1 Si at 2.303, 1 Zr at 2.697, 1 Zr at 2.777, 1 Zr at 2.882, 1 Zr at 3.066", "bader_charge_e": -0.74}, {"element": "Si", "depth_ang": 0.05, "moved_outwards_ang": 0.13, "moved_sideways_ang": 0.11, "neighbours_ang": "1 Si at 2.328, 1 Zr at 2.716, 1 Zr at 2.805, 1 Zr at 2.868, 1 Zr at 2.917", "bader_charge_e": -0.88}, {"element": "Zr", "depth_ang": 0.31, "moved_outwards_ang": -0.13, "moved_sideways_ang": 0.02, "neighbours_ang": "1 Si at 2.617, 1 Si at 2.716, 2 Si at 2.750, 1 Si at 2.779, 1 Si at 2.805", "bader_charge_e": 1.4}, {"element": "Zr", "depth_ang": 0.32, "moved_outwards_ang": -0.14, "moved_sideways_ang": 0.04, "neighbours_ang": "1 Si at 2.616, 2 Si at 2.698, 2 Si at 2.747, 1 Si at 2.777", "bader_charge_e": 1.39}, {"element": "Si", "depth_ang": 1.04, "moved_outwards_ang": -0.86, "moved_sideways_ang": 1.5, "neighbours_ang": "1 Si at 2.386, 2 Si at 2.412, 1 Zr at 2.972, 1 Zr at 3.008, 1 Zr at 3.050", "bader_charge_e": -0.35}], "structure": {"cell_ang": [[5.199, 0.0, 0.0], [0.0, 14.869, 0.0], [0.0, 0.0, 25.5]], "atoms_ang": ["Zr -0.680 5.827 6.390", "Zr 1.930 1.563 6.376", "Si -1.974 -4.445 7.106", "Si 0.633 3.695 7.528", "Si -0.717 0.672 6.119", "Si 1.878 6.621 6.071", "Zr -1.923 -1.518 7.621", "Zr 0.650 -5.910 7.629", "Si -1.978 -11.170 7.535", "Si -0.597 -3.685 8.938", "Si -1.953 -6.826 7.258", "Si 0.693 -0.740 7.318", "Zr -3.273 -8.986 8.856", "Zr -0.666 -13.338 8.854", "Si -3.346 -18.545 8.932", "Si -1.984 -11.157 10.115", "Si -3.281 -14.144 8.855", "Si -0.684 -8.165 8.855", "Zr -4.586 -16.403 10.103", "Zr -1.992 -20.728 10.093", "Si -4.583 -26.025 10.115", "Si -3.289 -18.589 11.449", "Si -4.582 -21.539 10.154", "Si -1.983 -15.621 10.153", "Zr -5.888 -23.879 11.449", "Zr -3.289 -28.162 11.449", "Si -5.888 -33.451 11.449", "Si -4.596 -26.023 12.749", "Si -5.888 -28.971 11.449", "Si -3.289 -23.070 11.449", "Zr -7.195 -31.313 12.749", "Zr -4.596 -35.596 12.749", "Si -7.195 -40.886 12.749", "Si -5.902 -33.458 14.049", "Si -7.195 -36.405 12.749", "Si -4.596 -30.504 12.749", "Zr -8.502 -38.747 14.049", "Zr -5.902 -43.030 14.049", "Si -8.502 -48.320 14.049", "Si -7.223 -40.893 15.321", "Si -8.502 -43.839 14.049", "Si -5.902 -37.939 14.049", "Zr -9.782 -46.149 15.420", "Zr -7.186 -50.528 15.349", "Si -9.829 -55.749 15.320", "Si -8.426 -48.377 16.523", "Si -9.756 -51.392 15.380", "Si -7.160 -45.278 15.361", "Zr -11.167 -53.597 16.638", "Zr -8.552 -57.914 16.644", "Si -11.171 -63.222 16.521", "Si -9.740 -55.634 17.766", "Si -11.187 -58.601 16.893", "Si -8.586 -52.959 16.996", "Zr -12.410 -61.065 17.813", "Zr -9.802 -65.299 17.825", "Si -12.367 -70.707 17.764", "Si -9.796 -62.290 18.309", "Si -12.405 -66.258 18.048", "Si -9.776 -59.952 18.243"]}}, "notes_on_the_results": {"doubts": ["The clean slab's relaxation reaches its held middle, whose bonds changed by up to 4.9% and whose forces reach 0.3 eV/Å. So a thicker slab may give a lower work."]}, "run_times": ["r²SCAN relaxation of the crystal, in VASP (6 atoms): 765 s on 32 vCPUs (AMD EPYC).", "a search of cuts and their faces on the learned potential PET-MAD (60 atoms): 667 s on 16 vCPUs (Intel Xeon).", "r²SCAN relaxation of a slab, in VASP, 5 runs (60 atoms): 3,886 to 6,392 s each on 32 vCPUs (AMD EPYC).", "r²SCAN trial of moments, in VASP (60 atoms): 4,071 s on 32 vCPUs (AMD EPYC).", "r²SCAN relaxation of a slab, from a shake, in VASP (60 atoms): 6,427 s on 32 vCPUs (Intel Xeon).", "r²SCAN single point of a slab, in VASP, 4 runs (60 atoms): 1,291 to 11,237 s each on 32 vCPUs (AMD EPYC, Intel Xeon).", "r²SCAN single point of the closed cell, in VASP (60 atoms): 1,516 s on 32 vCPUs (AMD EPYC).", "r²SCAN single point of a partly opened cut, in VASP, 11 runs (60 atoms): 1,294 to 2,515 s each on 32 vCPUs (AMD EPYC, Intel Xeon).", "PBEsol relaxation of the crystal, in VASP (6 atoms): 126 s on 32 vCPUs (AMD EPYC).", "PBEsol single point of the closed cell, in VASP (60 atoms): 1,026 s on 32 vCPUs (Intel Xeon).", "PBEsol single point of a slab, in VASP, 2 runs (60 atoms): 1,947 to 3,966 s each on 32 vCPUs (AMD EPYC).", "PBEsol single point of a partly opened cut, in VASP (60 atoms): 1,128 s on 32 vCPUs (AMD EPYC).", "RPBE relaxation of the crystal, in VASP (6 atoms): 206 s on 32 vCPUs (AMD EPYC).", "RPBE single point of the closed cell, in VASP (60 atoms): 1,197 s on 32 vCPUs (AMD EPYC).", "RPBE single point of a slab, in VASP, 2 runs (60 atoms): 2,005 to 2,361 s each on 32 vCPUs (Intel Xeon).", "RPBE single point of a partly opened cut, in VASP (60 atoms): 1,412 s on 32 vCPUs (Intel Xeon).", "r²SCAN+rVV10 single point of the closed cell, in VASP (60 atoms): 1,908 s on 32 vCPUs (Intel Xeon).", "r²SCAN+rVV10 single point of a slab, in VASP, 2 runs (60 atoms): 4,298 to 7,749 s each on 32 vCPUs (AMD EPYC).", "r²SCAN+rVV10 single point of a partly opened cut, in VASP (60 atoms): 2,688 s on 32 vCPUs (AMD EPYC).", "r²SCAN phonons and stiffness of the unstrained crystal, in VASP (36 atoms): 3,311 s on 32 vCPUs (AMD EPYC)."]}